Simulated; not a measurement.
{"formula": "KLiTlCl3", "space_group": "P2_1/m", "property": "refractive index and optical absorption", "method": {"name": "r²SCAN+rVV10 by independent particles, moved to HSE06's gap, without excitons, local fields, phonons or spin–orbit coupling", "program": "dft", "known_error": "In our tests on 54 crystals with direct gaps over 1.2 eV, it missed the refractive index measured below the gap by 3% on average, while Abbe numbers were about a quarter too high, and absorption near the edge was often only half the measured."}, "notes": ["If p, d or f levels of Tl form a band edge, spin–orbit coupling mixes them, which can brighten a weak or forbidden transition, though not one that parity forbids, and can shrink the spread between polarisations.", "The onsets share the error of HSE06's gap. In our tests on ten halides of Tl or Pb, HSE06 without spin–orbit coupling missed the measured gap by 0.3 eV on average, either way.", "In our tests on five halides of Tl or Pb, HSE06's gap with the coupling was 0.4 to 1.0 eV narrower than the measured one.", "Coordinates of k are in the reciprocal axes of the conventional cell.", "The remaining notes are on the crystal's structure and ground state.", "Without spin–orbit coupling, the gap in r²SCAN+rVV10 of a halide of Tl or Pb is typically about 10% too narrow.", "With spin–orbit coupling a gap in r²SCAN+rVV10 is usually too narrow, so it needn't be nearer the real one than the gap without."], "caution": "Some of these results are doubtful; see the notes after them.", "values": {"refractive_index_at_long_wavelengths": 1.72, "electronic_permittivity": 2.96, "refractive_index_at_589_nm": 1.76, "refractive_index_at_589_nm_by_polarisation": {"at 26° from a": 1.74, "along b": 1.75, "at 28° from c": 1.78}, "birefringence_at_long_wavelengths": 0.035, "birefringence_at_589_nm": 0.039, "abbe_number": 29, "onset_of_direct_absorption_at_1_per_μm_eV": 5.07, "onset_above_band_gap_eV": 0.3, "onset_of_direct_absorption_at_10_per_μm_eV": 5.16, "direct_absorption_at_589_nm_per_μm": 0, "efficiency_of_an_ideal_solar_cell_0.5_μm_thick_by_direct_absorption_percent": 0.0}, "structure": {"cell": {"a": 9.148, "b": 4.072, "c": 9.384, "beta": 92.26}, "sites": [["K", "2e", 0.1796, 0.25, 0.1402], ["Li", "2e", 0.5875, 0.25, 0.0955], ["Tl", "2e", 0.1983, 0.25, 0.6143], ["Cl", "2e", 0.5302, 0.25, 0.8444], ["Cl", "2e", 0.8381, 0.25, 0.118], ["Cl", "2e", 0.8806, 0.25, 0.6251]], "relaxed_in": "r²SCAN+rVV10", "starting_structure": "a calculated one from the Alexandria database"}, "ground_state": {"method": "r²SCAN+rVV10", "program": "dft", "energy_above_hull_meV_per_atom": 47, "magnetic_order": "none"}, "notes_on_the_results": {"notes": ["Every transition is moved up by 0.60 eV, which makes the least direct gap 4.79 eV, as in HSE06. The band gap in HSE06 is 4.77 eV, and without phonons nothing is absorbed between the two.", "The transition across r²SCAN+rVV10's least direct gap, at the zone-boundary point k = (0.5, 0, −0.5), is forbidden or nearly so: its Kane energy 2|p|²/m is under 0.01 eV. The first transition at that point whose mean Kane energy is 1 eV or more lies 0.90 eV higher.", "Some polarisation reaches 1 per μm at 4.94 eV, and at 5.14 eV all of them do, a spread of 0.19 eV. The first polarisation lies along a and the last at 40° from c, 54° apart.", "Up to 12 eV, the mean ε₂, smoothed by 0.1 eV, has peaks of 1.5 at 5.3 eV, 4.1 at 7.3 eV, 2.9 at 8.2 eV and 3.0 at 10.1 eV.", "Spin–orbit coupling, which is left out, narrows the least direct gap by 0.16 eV, and may move the onsets by as much."]}, "run_times": {"this_property": ["HSE06 single point with band energies (12 atoms, 18 k-points, bands at 9 k-points): 13 s on 16 vCPUs (Intel Xeon).", "r²SCAN+rVV10 single point with independent-particle optics (12 atoms, 63 k-points, 108 bands, k·p interpolation between the k-points): 49 s on 4 vCPUs (Intel Xeon).", "r²SCAN+rVV10 single point with independent-particle optics (12 atoms, 63 k-points, 1 k-point for the optics, 31 empty bands): 29 s on 4 vCPUs (Intel Xeon).", "Together these used 8.7 vCPU-minutes."]}}